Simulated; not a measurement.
{"series": "Ions by the loss of I from SiHₙI, in the gas", "what_changes": "the number of H ligands, n", "about": "These values are gathered from the members' own records, and the series may have further members that aren't given here. A pair of members is compared in the methods that have both. The methods disagree on it if two put it in opposite orders, each by more than any stated margin, and it's otherwise too close to tell if one is within that margin. Signs are counted likewise. A percentage is null where the mean size is within the margin. Agreement between methods doesn't show that they're right.", "quantities": [{"quantity": "the threshold at 0 K of dissociative attachment, with the electron on what is lost, in eV", "methods_and_checks": ["A threshold is the least energy that an electron has to bring for the parts at rest, with no barrier or resonance calculated, and a negative one means that the step gives out energy. Single points in PySCF, in a triple-zeta basis with diffuse functions (quadruple zeta for CCSD(T)), on ωB97X-D3(BJ) structures, with a shared spin–orbit shift and, unless the value is vertical, zero-point energy. A member may never have been made. Each ion has the lowest form that any start reached. Other isomers weren't searched for, and may lie lower. Thresholds of attachment aren't checked against measurements."], "members": [{"member": "e⁻ + SiI → Si + I⁻", "ωB97M-V": 0.06, "PBE0-D3(BJ)": 0.17, "r²SCAN-D4": 0.13, "B2GP-PLYP-D3(BJ)": 0.11, "CCSD(T)": 0.01}, {"member": "e⁻ + SiHI → SiH + I⁻", "ωB97M-V": 0.06, "PBE0-D3(BJ)": 0.08, "r²SCAN-D4": 0.03, "B2GP-PLYP-D3(BJ)": 0.07, "CCSD(T)": 0.0}, {"member": "e⁻ + SiH2I → SiH2 + I⁻", "ωB97M-V": -0.83, "PBE0-D3(BJ)": -0.43, "r²SCAN-D4": -0.36, "B2GP-PLYP-D3(BJ)": -0.57, "CCSD(T)": -0.75}, {"member": "e⁻ + SiH3I → SiH3 + I⁻", "ωB97M-V": 0.18, "PBE0-D3(BJ)": 0.14, "r²SCAN-D4": 0.03, "B2GP-PLYP-D3(BJ)": 0.19, "CCSD(T)": 0.13}], "agreement": {"margin": 0.05, "all methods": {"on_each_member's_sign": {"agree": 1, "disagree": 0, "too_close_to_tell": 3}, "on_each_pair's_order": {"agree": 3, "disagree": 1, "too_close_to_tell": 2}}, "PBE0-D3(BJ) against ωB97M-V": {"on_each_member's_sign": {"agree": 4, "disagree": 0}, "on_each_pair's_order": {"agree": 4, "disagree": 0, "too_close_to_tell": 2}, "mean_difference": 0.122, "mean_absolute_difference_as_percent_of_the_mean_size": 50.4, "mean_absolute_difference_in_changes_between_members_as_percent_of_their_mean_size": 46.5}, "r²SCAN-D4 against ωB97M-V": {"on_each_member's_sign": {"agree": 2, "disagree": 0, "too_close_to_tell": 2}, "on_each_pair's_order": {"agree": 3, "disagree": 1, "too_close_to_tell": 2}, "mean_difference": 0.09, "mean_absolute_difference_as_percent_of_the_mean_size": 63.7, "mean_absolute_difference_in_changes_between_members_as_percent_of_their_mean_size": 64.7}, "B2GP-PLYP-D3(BJ) against ωB97M-V": {"on_each_member's_sign": {"agree": 4, "disagree": 0}, "on_each_pair's_order": {"agree": 5, "disagree": 0, "too_close_to_tell": 1}, "mean_difference": 0.0825, "mean_absolute_difference_as_percent_of_the_mean_size": 29.2, "mean_absolute_difference_in_changes_between_members_as_percent_of_their_mean_size": 26.1}, "CCSD(T) against ωB97M-V": {"on_each_member's_sign": {"agree": 2, "disagree": 0, "too_close_to_tell": 2}, "on_each_pair's_order": {"agree": 5, "disagree": 0, "too_close_to_tell": 1}, "mean_difference": -0.02, "mean_absolute_difference_as_percent_of_the_mean_size": 21.2, "mean_absolute_difference_in_changes_between_members_as_percent_of_their_mean_size": 13.9}}}, {"quantity": "the threshold at 0 K of dissociative ionisation, in eV", "methods_and_checks": ["A threshold is the least energy that an electron has to bring for the parts at rest, with no barrier or resonance calculated, and a negative one means that the step gives out energy. Single points in PySCF, in a triple-zeta basis with diffuse functions (quadruple zeta for CCSD(T)), on ωB97X-D3(BJ) structures, with a shared spin–orbit shift and, unless the value is vertical, zero-point energy. A member may never have been made. Each ion has the lowest form that any start reached. Other isomers weren't searched for, and may lie lower. The check that follows covers only the members that are marked as within it. On 16 measured thresholds of dissociative ionisation (of halomethanes, three hydrides and three carbonyls), ωB97M-V is off by a mean of 0.25 eV (2.1%), which passes the limit of 3% that was set beforehand, as do its trends."], "members": [{"member": "e⁻ + SiI → Si⁺ + I + 2 e⁻", "ωB97M-V": 10.88, "PBE0-D3(BJ)": 11.33, "r²SCAN-D4": 11.43, "B2GP-PLYP-D3(BJ)": 11.02, "CCSD(T)": 11.07}, {"member": "e⁻ + SiHI → SiH⁺ + I + 2 e⁻", "ωB97M-V": 10.71, "PBE0-D3(BJ)": 11.13, "r²SCAN-D4": 11.24, "B2GP-PLYP-D3(BJ)": 10.85, "CCSD(T)": 10.86}, {"member": "e⁻ + SiH2I → SiH2⁺ + I + 2 e⁻", "ωB97M-V": 11.14, "PBE0-D3(BJ)": 11.47, "r²SCAN-D4": 11.52, "B2GP-PLYP-D3(BJ)": 11.24, "CCSD(T)": 11.29}, {"member": "e⁻ + SiH3I → SiH3⁺ + I + 2 e⁻", "ωB97M-V": 11.08, "PBE0-D3(BJ)": 11.33, "r²SCAN-D4": 11.37, "B2GP-PLYP-D3(BJ)": 11.12, "CCSD(T)": 11.16}], "agreement": {"margin": 0.05, "all methods": {"on_each_member's_sign": {"agree": 4, "disagree": 0}, "on_each_pair's_order": {"agree": 5, "disagree": 1}}, "PBE0-D3(BJ) against ωB97M-V": {"on_each_member's_sign": {"agree": 4, "disagree": 0}, "on_each_pair's_order": {"agree": 5, "disagree": 0, "too_close_to_tell": 1}, "mean_difference": 0.362, "mean_absolute_difference_as_percent_of_the_mean_size": 3.3, "mean_absolute_difference_in_changes_between_members_as_percent_of_their_mean_size": 46.3}, "r²SCAN-D4 against ωB97M-V": {"on_each_member's_sign": {"agree": 4, "disagree": 0}, "on_each_pair's_order": {"agree": 5, "disagree": 1}, "mean_difference": 0.437, "mean_absolute_difference_as_percent_of_the_mean_size": 4.0, "mean_absolute_difference_in_changes_between_members_as_percent_of_their_mean_size": 62.4}, "B2GP-PLYP-D3(BJ) against ωB97M-V": {"on_each_member's_sign": {"agree": 4, "disagree": 0}, "on_each_pair's_order": {"agree": 6, "disagree": 0}, "mean_difference": 0.105, "mean_absolute_difference_as_percent_of_the_mean_size": 1.0, "mean_absolute_difference_in_changes_between_members_as_percent_of_their_mean_size": 22.8}, "CCSD(T) against ωB97M-V": {"on_each_member's_sign": {"agree": 4, "disagree": 0}, "on_each_pair's_order": {"agree": 6, "disagree": 0}, "mean_difference": 0.142, "mean_absolute_difference_as_percent_of_the_mean_size": 1.3, "mean_absolute_difference_in_changes_between_members_as_percent_of_their_mean_size": 22.1}}}, {"quantity": "the threshold at 0 K of dissociative attachment, with the electron on what remains, in eV", "methods_and_checks": ["A threshold is the least energy that an electron has to bring for the parts at rest, with no barrier or resonance calculated, and a negative one means that the step gives out energy. Single points in PySCF, in a triple-zeta basis with diffuse functions (quadruple zeta for CCSD(T)), on ωB97X-D3(BJ) structures, with a shared spin–orbit shift and, unless the value is vertical, zero-point energy. A member may never have been made. Each ion has the lowest form that any start reached. Other isomers weren't searched for, and may lie lower. Thresholds of attachment aren't checked against measurements."], "members": [{"member": "e⁻ + SiI → Si⁻ + I", "ωB97M-V": 1.71, "PBE0-D3(BJ)": 1.69, "r²SCAN-D4": 1.61, "B2GP-PLYP-D3(BJ)": 1.77, "CCSD(T)": 1.55}, {"member": "e⁻ + SiHI → SiH⁻ + I", "ωB97M-V": 1.86, "PBE0-D3(BJ)": 1.71, "r²SCAN-D4": 1.57, "B2GP-PLYP-D3(BJ)": 1.84, "CCSD(T)": 1.69}, {"member": "e⁻ + SiH2I → SiH2⁻ + I", "ωB97M-V": 1.12, "PBE0-D3(BJ)": 1.29, "r²SCAN-D4": 1.27, "B2GP-PLYP-D3(BJ)": 1.31, "CCSD(T)": 1.12}, {"member": "e⁻ + SiH3I → SiH3⁻ + I", "ωB97M-V": 1.66, "PBE0-D3(BJ)": 1.79, "r²SCAN-D4": 1.76, "B2GP-PLYP-D3(BJ)": 1.86, "CCSD(T)": 1.69}], "agreement": {"margin": 0.05, "all methods": {"on_each_member's_sign": {"agree": 4, "disagree": 0}, "on_each_pair's_order": {"agree": 3, "disagree": 1, "too_close_to_tell": 2}}, "PBE0-D3(BJ) against ωB97M-V": {"on_each_member's_sign": {"agree": 4, "disagree": 0}, "on_each_pair's_order": {"agree": 3, "disagree": 1, "too_close_to_tell": 2}, "mean_difference": 0.0325, "mean_absolute_difference_as_percent_of_the_mean_size": 7.4, "mean_absolute_difference_in_changes_between_members_as_percent_of_their_mean_size": 48.9}, "r²SCAN-D4 against ωB97M-V": {"on_each_member's_sign": {"agree": 4, "disagree": 0}, "on_each_pair's_order": {"agree": 3, "disagree": 1, "too_close_to_tell": 2}, "mean_difference": -0.035, "mean_absolute_difference_as_percent_of_the_mean_size": 10.1, "mean_absolute_difference_in_changes_between_members_as_percent_of_their_mean_size": 67.0}, "B2GP-PLYP-D3(BJ) against ωB97M-V": {"on_each_member's_sign": {"agree": 4, "disagree": 0}, "on_each_pair's_order": {"agree": 4, "disagree": 0, "too_close_to_tell": 2}, "mean_difference": 0.108, "mean_absolute_difference_as_percent_of_the_mean_size": 7.4, "mean_absolute_difference_in_changes_between_members_as_percent_of_their_mean_size": 34.8}, "CCSD(T) against ωB97M-V": {"on_each_member's_sign": {"agree": 4, "disagree": 0}, "on_each_pair's_order": {"agree": 4, "disagree": 0, "too_close_to_tell": 2}, "mean_difference": -0.075, "mean_absolute_difference_as_percent_of_the_mean_size": 5.7, "mean_absolute_difference_in_changes_between_members_as_percent_of_their_mean_size": 33.5}}}]}